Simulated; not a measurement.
{"formula": "Ca2MnNi4Ge3", "space_group": "P-4m2", "property": "relaxed structure and formation energy", "method": {"name": "r²SCAN", "program": "dft", "known_error": "On magnetic metals in our tests, it missed measured formation enthalpies by 0.08 eV per atom and volumes by 2% on average. Its competing phases and elements may have used any of our builds. Put on one zero, their energies agreed within 0.13 meV per atom in nine of ten, but about one magnetic run in fifty ended in another state."}, "notes": ["A learned potential took the relaxation's first steps, and DFT finished it. No distortion of lower symmetry was looked for, except any that an order of spins or orbitals brings, so the crystal may be unstable against one.", "The hull is built from a list of measured and predicted phases of these elements, in the same method. Most of those were relaxed by a learned potential and then loosely by DFT, which in a few left the potential's cell as it was.", "In our tests the cohesive energies of 22 transition metals missed by 0.4 eV per atom on average, and a compound carries its elements' errors in proportion.", "The states at the Fermi level are averaged over about 0.1 eV.", "A label such as Ni1 counts that element's sites, in the structure's order.", "Our list of phases has no other structure of this formula, so none was compared.", "r²SCAN can give a metal moments that are too large, or that the real one lacks, and can choose the wrong order."], "values": {"formation_energy_eV_per_atom": -0.473, "energy_above_hull_meV_per_atom": 40, "cohesive_energy_eV_per_atom": 4.24, "band_gap_eV": 0.0, "states_at_fermi_level_per_eV_per_atom": 0.5, "unenhanced_sommerfeld_coefficient_mJ_per_K2_per_mol_of_atoms": 1.18, "density_g_per_cm3": 6.05, "volume_Å3_per_atom": 16.12, "magnetic_order": "antiferromagnetic", "kind_of_order_is_decided_in_this_method": true, "net_moment_μB_per_formula_unit": 0.0, "dimensions_of_bonding": 3, "is_polar": false, "nearest_neighbours_Å": {"Ni–Ge": 2.36, "Mn–Ni": 2.41, "Ca–Ge": 3.1}, "neighbours": {"Ca": "6 Ge (4 at 3.10 and 2 at 3.22 Å), 8 Ni (4 at 3.11 and 4 at 3.14 Å) and 2 Mn at 3.22 Å [1 more Ge at 3.63 Å]", "Mn": "4 Ni at 2.41 Å, 4 Ge at 2.87 Å and 4 Ca at 3.22 Å [distorted cuboctahedron]", "Ni1 and Ni2": "4 Ge at 2.37 Å, 4 Ni at 2.87 Å and 4 Ca at 3.14 Å", "Ni3": "3 Ge (1 at 2.36 and 2 at 2.41 Å), 2 Mn at 2.41 Å and 4 Ca at 3.11 Å", "Ge1": "4 Ni at 2.41 Å, 4 Mn at 2.87 Å and 4 Ca at 3.22 Å [distorted cuboctahedron]", "Ge2": "5 Ni (1 at 2.36 and 4 at 2.37 Å) and 4 Ca at 3.10 Å [1 more Ca at 3.63 Å]"}, "shortest_distances_of_other_pairs_Å": {"Ge–Ge": 3.78}, "lowest_mixture_of_other_formulas": [{"formula": "Ca3Ni4Ge4", "space_group": "I-43m", "share_of_atoms": 0.55, "formation_energy_eV_per_atom": -0.574, "structure_is_from": "Alexandria"}, {"formula": "CaNi2Ge2", "space_group": "I4/mmm", "share_of_atoms": 0.25, "formation_energy_eV_per_atom": -0.557, "structure_is_from": "the Materials Project"}, {"formula": "MnNi", "space_group": "Pm-3m", "share_of_atoms": 0.2, "formation_energy_eV_per_atom": -0.292, "structure_is_from": "the Materials Project"}], "energy_above_that_mixture_meV_per_atom": 40}, "structure": {"cell": {"a": 4.055, "c": 9.802}, "sites": [["Ca", "2g", 0, 0.5, 0.2554], ["Mn", "1a", 0, 0, 0], ["Ni", "1c", 0.5, 0.5, 0.5], ["Ni", "1d", 0, 0, 0.5], ["Ni", "2g", 0, 0.5, 0.8665], ["Ge", "1b", 0.5, 0.5, 0], ["Ge", "2g", 0, 0.5, 0.6256]], "relaxed_in": "r²SCAN", "before_relaxation": {"source": "a calculated one from the Alexandria database", "space_group": "P-4m2", "cell": {"a": 4.03, "c": 10.129}, "sites": [["Ca", "2g", 0, 0.5, 0.2536], ["Mn", "1a", 0, 0, 0], ["Ni", "1c", 0.5, 0.5, 0.5], ["Ni", "1d", 0, 0, 0.5], ["Ni", "2g", 0, 0.5, 0.8622], ["Ge", "1b", 0.5, 0.5, 0], ["Ge", "2g", 0, 0.5, 0.6268]]}}, "notes_on_the_results": {"notes": ["The formation energy is relative to fcc Ca, antiferromagnetic δ-Mn (lower in r²SCAN than its usual form), ferromagnetic fcc Ni and diamond Ge."]}, "run_times": {"relaxation_and_ground_state": ["The learned potential PET-OMat, first guess at the structure, which DFT may not use (10 atoms): 7 s on 4 vCPUs (Intel Xeon).", "r²SCAN single point, 5 runs (10 atoms, spin-polarised): from 19 s (64 k-points) to 36 s (294 k-points, light settings) on 4 vCPUs (AMD EPYC), summing to 2.5 min.", "r²SCAN single point, 8 runs (spin-polarised): from 19 s (20 atoms, 150 k-points, light settings) to 45 s (40 atoms, 81 k-points, light settings) on 16 vCPUs (AMD EPYC), summing to 4.2 min.", "r²SCAN relaxation, 2 runs (spin-polarised, 5 steps): 20 s (10 atoms, 256 k-points) and 58 s (20 atoms, 147 k-points) on 16 vCPUs (AMD EPYC).", "r²SCAN single point with band energies (20 atoms, 288 k-points, bands at 87 k-points, spin-polarised): 81 s on 16 vCPUs (AMD EPYC).", "Together these used 2.0 vCPU-hours."]}}